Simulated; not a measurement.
{"formula": "K2MoOCl5", "space_group": "I4mm", "property": "relaxed structure and formation energy", "method": {"name": "r²SCAN+U+rVV10 (U = 2.7 eV on Mo)", "program": "dft", "known_error": "On oxides and halides with a U in our tests, it missed measured formation enthalpies by 0.03 eV per atom and volumes by 2% on average. Its competing phases and elements may have used any of our builds. Put on one zero, their energies agreed within 0.13 meV per atom in nine of ten, but about one magnetic run in fifty ended in another state."}, "notes": ["A learned potential took the relaxation's first steps, and DFT finished it. No distortion of lower symmetry was looked for, except any that an order of spins or orbitals brings, so the crystal may be unstable against one.", "The hull is built from a list of measured and predicted phases of these elements, in the same method. Most of those were relaxed by a learned potential and then loosely by DFT, which in a few left the potential's cell as it was.", "The energies of the metals with a U, and of O₂, F₂ and Cl₂, each have a shift that is fitted to measured formation enthalpies.", "A label such as Cl1 counts that element's sites, in the structure's order.", "The formation energy is relative to bcc K, Mo's fitted energy, O₂'s fitted energy and Cl₂'s fitted energy.", "Its gap is called direct or indirect in the zone of the magnetic cell, which is twice as large as the crystal's primitive cell and folds its bands.", "r²SCAN+U+rVV10 can choose the wrong magnetic order, or give one to a crystal that really has none.", "A U can give moments to a compound with one d electron that really has none, as it does the metal SrVO₃, and VO₂, whose ions really pair."], "caution": "Some of these results are doubtful; see the notes after them.", "values": {"formation_energy_eV_per_atom": -1.74, "energy_above_hull_meV_per_atom": 22, "band_gap_eV": 2.5, "gap_is_direct": true, "least_direct_gap_eV": 2.5, "density_g_per_cm3": 2.74, "volume_Å3_per_atom": 24.71, "magnetic_order": "antiferromagnetic", "kind_of_order_is_decided_in_this_method": true, "net_moment_μB_per_formula_unit": 0.0, "dimensions_of_bonding": 3, "is_polar": true, "nearest_neighbours_Å": {"Mo–O": 1.68, "Mo–Cl": 2.41, "K–Cl": 3.35}, "neighbours": {"K": "10 Cl (4 at 3.35, 4 at 3.38 and 2 at 3.48 Å) and 2 O at 3.50 Å [KCl₁₀O₂ cuboctahedron]", "Mo": "1 O at 1.68 Å and 5 Cl (4 at 2.41 and 1 at 2.51 Å) [MoOCl₅ octahedron, uneven bonds, angles 85 to 95°]", "O": "1 Mo at 1.68 Å and 4 K at 3.50 Å", "Cl1": "1 Mo at 2.51 Å and 4 K at 3.48 Å", "Cl2": "1 Mo at 2.41 Å and 4 K (2 at 3.35 and 2 at 3.38 Å)"}, "lowest_mixture_of_other_formulas": [{"formula": "KMoOCl4", "space_group": "P2_1/c", "share_of_atoms": 0.778, "formation_energy_eV_per_atom": -1.595, "structure_is_from": "the Materials Project"}, {"formula": "KCl", "space_group": "Fm-3m", "share_of_atoms": 0.222, "formation_energy_eV_per_atom": -2.232, "structure_is_from": "the Materials Project"}], "energy_above_that_mixture_meV_per_atom": -4}, "measured": ["Measured on K2MoCl5O (Pnma): volume 25.21 Å³/atom (diffraction)."], "structure": {"cell": {"a": 6.956, "c": 9.193}, "sites": [["K", "4b", 0, 0.5, 0], ["Mo", "2a", 0, 0, 0.2275], ["O", "2a", 0, 0, 0.0444], ["Cl", "2a", 0, 0, 0.5002], ["Cl", "8c", 0.2438, 0.2438, 0.2523]], "relaxed_in": "r²SCAN+U+rVV10 (U = 2.7 eV on Mo)", "before_relaxation": {"source": "a calculated one from the Alexandria database", "space_group": "I4mm", "cell": {"a": 7.184, "c": 9.61}, "sites": [["K", "4b", 0, 0.5, 0], ["Mo", "2a", 0, 0, 0.2333], ["O", "2a", 0, 0, 0.0538], ["Cl", "2a", 0, 0, 0.4956], ["Cl", "8c", 0.2391, 0.2391, 0.2544]]}}, "notes_on_the_results": {"notes": ["The crystal lies 22 meV per atom above another structure of this formula, a measured one (COD 1542178) in space group Pnma. That structure has a formation energy of −1.762 eV per atom and 24.3 Å³ per atom, and is listed with 36 atoms in its primitive cell. On its own mesh of k-points, that structure's gap is 2.9 eV in r²SCAN+U+rVV10 (a full calculation may find another magnetic order, and a gap that differs by about 1 eV).", "Occupations of the d shells' natural orbitals, out of 1 for each spin, with U = 2.7 eV on Mo: Mo, majority 0.99, 0.46, 0.42, 0.39 × 2 and minority 0.42, 0.41, 0.32 × 2, 0.17.", "The electrons with a U may settle in several states, and this is the lowest that a search found in this cell.", "The gap in r²SCAN+U+rVV10 may be too narrow, but a U on Mo or W can also open a gap in a crystal that is really a metal."]}, "run_times": {"relaxation_and_ground_state": ["The learned potential PET-MAD, first guess at the structure, which DFT may not use (9 atoms): 9 s on 4 vCPUs (Intel Xeon).", "r²SCAN+U+rVV10 single point, 11 runs: from 8 s (9 atoms, 3×3×3 k-mesh, light settings) to 35 s (9 atoms, 192 k-points, spin-polarised) on 4 vCPUs (Intel Xeon), summing to 4.2 min.", "r²SCAN+U+rVV10 single point (18 atoms, 96 k-points, spin-polarised): 45 s on 16 vCPUs (Intel Xeon).", "r²SCAN+U+rVV10 search for the lowest filling of the orbitals, 2 runs (spin-polarised, light settings): 20 s (9 atoms, 16 k-points) and 36 s (18 atoms, 8 k-points) on 4 vCPUs (Intel Xeon).", "r²SCAN+U+rVV10 relaxation (9 atoms, 75 k-points, spin-polarised, 6 steps): 19 s on 16 vCPUs (Intel Xeon).", "r²SCAN+U+rVV10 single point with band energies, 2 runs (18 atoms, 96 k-points, spin-polarised): 24 s (bands at 16 k-points) and 49 s (bands at 42 k-points) on 16 vCPUs (Intel Xeon).", "Together these used 57 vCPU-minutes."]}}